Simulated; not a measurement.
{"formula": "Zr3SnO8", "space_group": "P-43m", "property": "lattice thermal conductivity", "of": {"temperature_K": 600}, "method": {"name": "the phonons' Boltzmann equation with three-phonon, four-phonon and isotope scattering, and wave-like tunnelling between branches, on forces from r²SCAN", "program": "The DFT code, phono3py 4.13 and FourPhonon 1.3, with our own scripts for the force constants", "known_error": "In our test of r²SCAN near 300 K on 7 crystals with such strongly damped phonons, it was typically a factor of 1.4 from the measured value, and mostly too low."}, "notes": ["The crystal is taken as perfectly ordered, and any mixing of its elements on one kind of site, as in a solid solution, would usually lower the conductivity, and greatly if their masses differ widely.", "The conductivity is a mean over directions, for the perfect lattice as it is at 0 K, whether or not that survives to this temperature.", "The force constants were fitted to the forces in 62 randomly displaced supercells, with Born charges found by perturbation theory with r²SCAN.", "The strongest bonds set the cubic forces' share, which says little of a loosely held atom.", "The carriers' medians are weighted by the heat that each mode carries, and that of the free path needn't be the product of the other two. These medians follow whichever modes still carry the heat, so more scattering can raise them.", "Branches are counted from the lowest at each wavevector.", "The phonons' mesh has 729 wavevectors, and a listed mode's share of the heat is that of all its equivalent wavevectors together. The modes nearest Γ also stand for the longer waves that the mesh misses, so their shares, and those of the lowest frequencies, depend on the mesh. The four-phonon rates are sampled at random, so the lifetime and share of a mode that is scattered mostly that way can be far off.", "Tunnelling between branches is in the conductivity, and is left out of the shares of the heat and of the medians.", "The grains' walls are taken to scatter every phonon.", "An element's sites are numbered in the order in which the structure lists them.", "Wavevectors q are in the reciprocal axes of the conventional cell.", "The values leave out spin–orbit coupling.", "The remaining notes are on the crystal's structure and ground state.", "The gap in r²SCAN is typically 20 to 30% too narrow, by our tests."], "caution": "Some of these results are doubtful; see the notes after them.", "values": {"conductivity_W_per_m_K": 2.4, "isotopically_pure_conductivity_W_per_m_K": 2.4, "conductivity_in_100_nm_grains_W_per_m_K": 2.3, "frequency_below_which_heat_is_carried_in_100_nm_grains_cm-1": {"50%": 143, "90%": 358}, "percent_of_heat_by_the_lowest_three_branches_in_100_nm_grains": 48, "lattice_thermal_diffusivity_mm2_per_s": 0.71, "isochoric_heat_capacity_MJ_per_m3_K": 3.4, "heat_carriers": {"median_free_path_nm": 1.5, "median_speed_km_per_s": 3.0, "median_lifetime_ps": 0.6, "percent_of_heat_capacity_that_carries_half_the_heat": 4.1}, "frequency_below_which_heat_is_carried_cm-1": {"50%": 132, "90%": 346}, "percent_of_heat_by_frequency_cm-1": {"0 to 100": 44, "100 to 200": 23, "200 to 300": 19, "300 to 400": 7, "400 to 500": 2, "500 to 600": 2, "over 600": 3}, "percent_of_heat_by_branch": {"1": 13, "2": 20, "3": 17, "4": 1, "5": 1, "6": 2, "7 to 36": 45}, "modes_that_carry_the_most_heat": [{"branch": 3, "at": "q = (1/9, 0, 0)", "equivalent_wavevectors": 6, "frequency_cm-1": 56, "speed_km_per_s": 7.8, "lifetime_ps": 3.9, "percent_of_heat": 7.4}, {"branch": 2, "at": "q = (2/9, 1/9, 0)", "equivalent_wavevectors": 24, "frequency_cm-1": 57, "speed_km_per_s": 4.8, "lifetime_ps": 1.8, "percent_of_heat": 3.6}, {"branch": 3, "at": "q = (1/9, 1/9, 0)", "equivalent_wavevectors": 12, "frequency_cm-1": 67, "speed_km_per_s": 6.0, "lifetime_ps": 1.8, "percent_of_heat": 3.5}, {"branch": 2, "at": "q = (1/9, 1/9, 0)", "equivalent_wavevectors": 12, "frequency_cm-1": 43, "speed_km_per_s": 4.4, "lifetime_ps": 3.3, "percent_of_heat": 3.4}, {"branch": 2, "at": "q = (2/9, 1/9, 1/9)", "equivalent_wavevectors": 24, "frequency_cm-1": 66, "speed_km_per_s": 3.7, "lifetime_ps": 1.9, "percent_of_heat": 2.1}, {"branch": 2, "at": "q = (1/3, 1/9, 0)", "equivalent_wavevectors": 24, "frequency_cm-1": 68, "speed_km_per_s": 4.1, "lifetime_ps": 1.2, "percent_of_heat": 1.7}, {"branch": 3, "at": "q = (1/9, 1/9, 1/9)", "equivalent_wavevectors": 8, "frequency_cm-1": 81, "speed_km_per_s": 5.9, "lifetime_ps": 1.4, "percent_of_heat": 1.6}, {"branch": 1, "at": "q = (1/9, 1/9, 0)", "equivalent_wavevectors": 12, "frequency_cm-1": 26, "speed_km_per_s": 2.8, "lifetime_ps": 3.6, "percent_of_heat": 1.6}], "heat_capacity_weighted_anharmonic_linewidth_percent_of_frequency": 7.7, "cubic_forces_at_classical_thermal_displacements_percent_of_harmonic": 17, "four_phonon_percent_of_heat_carrying_phonons_scattering": 23, "tunnelling_percent_of_conductivity": 39}, "structure": {"cell": {"a": 5.128}, "sites": [["Zr", "3c", 0, 0.5, 0.5], ["Sn", "1a", 0, 0, 0], ["O", "4e", 0.2219, 0.2219, 0.2219], ["O", "4e", 0.711, 0.711, 0.711]], "relaxed_in": "r²SCAN", "starting_structure": "a calculated one from the Alexandria database"}, "ground_state": {"method": "r²SCAN", "program": "dft", "energy_above_hull_meV_per_atom": 48, "magnetic_order": "none"}, "notes_on_the_results": {"notes": ["The conductivity would be 21% higher without four-phonon scattering, and 2% lower in the relaxation-time approximation.", "Our own correction for the longest sound waves, which phono3py's mesh samples poorly, gives 5% of the conductivity.", "Tunnelling isn't calculated again for the mean values without four-phonon scattering, with one isotope of each element and in grains, but is held at 0.95 W/(m K).", "By the fitted force constants, the lowest optical mode at Γ is 115 cm⁻¹, with 54% of its kinetic energy on O (34% on O2 and 20% on O1) and 43% on Sn; and the lowest mode of the waves that double the cell, at X, is 61 cm⁻¹, moving the atoms mostly across the wavevector, with 42% of its kinetic energy on Zr, 30% on Sn and 28% on O (17% on O2 and 11% on O1).", "At 600 K its phonons are strongly damped. Heat then also shifts their frequencies, which is left out, and can change the value by a third or more.", "A separate calculation of its harmonic spectrum, by frozen waves, found no imaginary mode at its own wavevectors."]}, "run_times": {"this_property": ["Drawing of randomly displaced supercells: 2 s on 4 vCPUs (Intel Xeon).", "r²SCAN single point, 51 runs: from 7 s (36 atoms, 2×2×2 k-mesh) to 81 s (60 atoms, 2×2×2 k-mesh) on 4 vCPUs, summing to 22 min.", "r²SCAN single point (60 atoms, 12 k-points): 3 s on one H100 GPU.", "r²SCAN single point, 14 runs: from 6 s (60 atoms, 2×2×2 k-mesh) to 26 s (48 atoms, 12 k-points) on 16 vCPUs, summing to 2.4 min.", "r²SCAN DFPT permittivity and Born charges with their ground state (12 atoms, 5×5×5 k-mesh, further k-points of its own for the field's response): 9 s on 4 vCPUs (AMD EPYC 9R45).", "phono3py and FourPhonon, phonon Boltzmann transport with three-phonon scattering and randomly sampled four-phonon processes, after a fit of force constants to given forces (12 atoms, 729 three-phonon q-points): 80 s on 16 vCPUs (Intel Xeon).", "Together these used 2.5 vCPU-hours and 3 s of an H100."]}}